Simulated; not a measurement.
{"formula": "C5H6ClCrNO3", "space_group": "Cc", "property": "effective masses", "method": {"name": "r²SCAN+rVV10 without spin–orbit coupling or phonons, as the bare bands' conductivity masses, averaged over each edge's carriers at 300 K", "program": "The DFT code and BoltzTraP2 26.3.1"}, "notes": ["A carrier's mass is the harmonic mean over directions.", "The distance to the next band is the least at one k-point, among the states within 0.1 eV of the edge.", "A density-of-states mass gives the effective density of states at 300 K, and can lie under the conductivity mass where a band isn't parabolic.", "Values are capped at 50 mₑ. A heavier mass is only rough, and the interpolation's noise can make it far too light.", "Coordinates of k are in the reciprocal axes of the conventional cell.", "The remaining notes are on the crystal's structure and ground state.", "In a crystal of molecules, the gap in r²SCAN+rVV10 was typically 35 to 45% narrower than by G₀W₀ in our tests."], "structure": {"cell": {"a": 7.136, "b": 8.403, "c": 12.977, "beta": 95.41}, "sites": [["N", "4a", 0.0031, 0.0949, -0.0003], ["H", "4a", 0.0582, 0.1647, 0.9442], ["H", "4a", 0.0669, 0.1126, 0.4245], ["H", "4a", 0.2915, 0.3557, 0.7155], ["H", "4a", 0.2942, 0.3468, 0.2055], ["H", "4a", 0.4322, 0.2014, 0.5756], ["H", "4a", 0.4314, 0.2155, 0.0562], ["Cr", "4a", 0.0184, 0.4871, 0.8641], ["C", "4a", 0.0048, 0.0638, 0.4905], ["C", "4a", 0.3504, 0.4172, 0.6526], ["C", "4a", 0.3522, 0.4175, 0.1462], ["C", "4a", 0.428, 0.3299, 0.5774], ["C", "4a", 0.4298, 0.3436, 0.0643], ["O", "4a", 0.132, 0.3211, 0.8652], ["O", "4a", 0.1586, 0.3655, 0.3611], ["O", "4a", 0.4011, -0.0015, 0.9626], ["Cl", "4a", 0.3234, 0.0057, 0.2257]], "relaxed_in": "r²SCAN+rVV10", "starting_structure": "a measured one from the Crystallography Open Database"}, "values": {"electron_mass_mₑ": 32, "electron_masses_by_direction_mₑ": {"along b": 22, "at 8° from a": 29, "at 8° from the normal to the ab plane": "over 50"}, "electron_density_of_states_mass_mₑ": 18, "effective_density_of_conduction_states_at_300_K_per_cm3": 1.9e+21, "conduction_bottom_at": "zone-boundary point k = (0, 1, 0)", "distance_to_the_next_conduction_band_eV": 0.0, "hole_mass_mₑ": 24, "hole_masses_by_direction_mₑ": {"at 11° from [10−1]": 15, "along b": 32, "at 21° from [101]": 33}, "hole_density_of_states_mass_mₑ": 20, "effective_density_of_valence_states_at_300_K_per_cm3": 2.2e+21, "valence_top_at": "near k = (0, 0.28, 0)", "distance_to_the_next_valence_band_eV": 0.0}, "ground_state": {"method": "r²SCAN+rVV10", "program": "dft", "energy_above_hull_meV_per_atom": 337, "magnetic_order": "none"}, "notes_on_the_results": {"notes": ["Electrons, whose edge lies at the zone-boundary point k = (0, 1, 0): 21.7 mₑ along b, 29.3 at 8° from a and 73 at 8° from the normal to the ab plane, with a harmonic mean of 32.0. Their density-of-states mass, with all bands and valleys, is 18.0 mₑ. At the edge's own wavevector, the next band lies 0.03 eV higher. Among the states within 0.1 eV of the edge, that vertical distance falls to zero.", "The valence band comes within 0.02 eV of its top at the zone-boundary point k = (0, 1, 0) too."], "on_the_method": {"known_error": "We have no test on crystals of molecules or on bands as narrow as its electrons' and holes', whose masses depend strongly on the functional, and whose real carriers often hop as small polarons."}}, "run_times": {"this_property": ["r²SCAN+rVV10 single point with band energies, 7 runs (34 atoms, 32 k-points): from 8 s (bands at 1 k-point) to 54 s (bands at 320 k-points) on 16 vCPUs (AMD EPYC), summing to 3.2 min.", "BoltzTraP2, band interpolation and Boltzmann transport (34 atoms, 12 bands, 435 irreducible k-points): 18 s on 4 vCPUs (Intel Xeon).", "Together these used 53 vCPU-minutes."]}}